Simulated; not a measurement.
{"formula": "Ag7As", "space_group": "Fm-3m", "property": "electric field gradients and quadrupole couplings", "method": {"name": "r²SCAN", "program": "dft", "known_error": "In our tests on 74 crystals, 83 quadrupole couplings of various elements lay typically 10% from the measured ones, and within 25% four times in five, though small ones can be far off."}, "notes": ["The gradients are for atoms at rest. Vzz is the tensor's principal value of largest size. A site's number counts its element's sites in the structure's order."], "structure": {"cell": {"a": 8.241}, "sites": [["Ag", "4a", 0, 0, 0], ["Ag", "24d", 0, 0.25, 0.25], ["As", "4b", 0.5, 0.5, 0.5]], "relaxed_in": "r²SCAN", "starting_structure": "a calculated one from the Alexandria database"}, "values": {"sites": {"Ag1": {"Vzz_1e21_V_per_m2": 0.0}, "Ag2": {"Vzz_1e21_V_per_m2": -2.08, "asymmetry": 0.09, "Vzz_axis": "along ⟨100⟩"}, "As": {"Vzz_1e21_V_per_m2": 0.0}}}, "ground_state": {"method": "r²SCAN", "program": "dft", "energy_above_hull_meV_per_atom": 69, "magnetic_order": "none"}, "notes_on_the_results": {"notes": ["At Ag2, a coarser mesh of k-points changes the gradient by 13%.", "By Löwdin's projections, Ag2's d orbitals hold 9.87 electrons, and dxy + dx²−y² − (dxz + dyz)/2 − dz² is −0.01, with z along the axis of Vzz. These counts move charge from anions to cations, so they compare only between sites with like neighbours, and to about 0.03 electron. A positive imbalance makes Vzz more positive, but uneven p orbitals, which aren't counted, often outweigh it."]}, "run_times": {"this_property": ["r²SCAN single point with electric field gradients, 2 runs (8 atoms): 12 s (11×11×11 k-mesh) and 16 s (14×14×14 k-mesh) on 4 vCPUs (AMD EPYC).", "r²SCAN single point (8 atoms, 9×9×9 k-mesh): 10 s on 4 vCPUs (AMD EPYC).", "Together these used 2.5 vCPU-minutes."]}}